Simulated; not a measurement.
{"formula": "La5Co19", "space_group": "R-3m", "property": "orbital make-up of the electronic states", "method": {"name": "r²SCAN, with Löwdin's projections of the states", "program": "our DFT code", "known_error": "In our tests on 61 crystals, our DFT code and VASP agreed within 0.05 eV on a centre and 1 point on a share nine times in ten, but another choice of orbitals often changes a share by 10 to 60% of itself, and typically moves a centre by 0.1 eV, or by 0.3 for an early metal's d and 0.7 for a metal's p."}, "notes": ["Our DFT code projects the states on free atoms' orbitals, made orthogonal by Löwdin's method, and our own script averages over energy, so counts and shares are approximate.", "A shell's centre is the mean energy of the middle 80% of its filled states, over all its element's atoms, and its marks are the means around their 10% and 90% points. Its count includes its share of the bonds, so a formally empty shell has one too.", "Energies are from the Fermi level, and states are counted down to −12 eV, or −17 for La 5d. A shell may have gaps between its marks, so its centre is a mean and needn't be a level. Weight in a distant band can pull a mark far out, and the centre too.", "Densities of states are of both spins, and are converged to about 5%, except beside narrow peaks and in dips. Those at the Fermi level are averaged over about 0.1 eV, so beside a steep edge they take in its tail.", "The rest of the states lies in shells that aren't named, such as most elements' outer s, or in no orbital, as between the atoms. Most metals' empty p shells aren't projected on, so their neighbours' counts and shares take in part of that weight.", "The d shell of La is wide enough to take in part of the neighbours' states, so its weight in the filled states and at the Fermi level can be too high.", "The f shell of La is empty in the free atom, so its count is mixed in from other states, and its weight in the filled states and at the Fermi level depends much on the projection.", "The remaining notes are on the crystal's structure and ground state.", "r²SCAN puts the magnetic metals Cr, Fe and Co too low in energy beside many of their compounds, so one that has been made can seem unstable, most of all where that element is among its competing phases.", "r²SCAN can give a metal moments that are too large, or that the real one lacks, and can choose the wrong order."], "structure": {"cell": {"a": 5.159, "c": 47.582}, "sites": [["La", "3a", 0, 0, 0], ["La", "6c", 0, 0, 0.0789], ["La", "6c", 0, 0, 0.1543], ["Co", "3b", 0, 0, 0.5], ["Co", "6c", 0, 0, 0.2489], ["Co", "6c", 0, 0, 0.3312], ["Co", "6c", 0, 0, 0.4116], ["Co", "18h", 0.1569, 0.8431, 0.4543], ["Co", "18h", 0.1664, 0.8336, 0.293]], "relaxed_in": "r²SCAN", "starting_structure": "a guess, made by putting other elements into another crystal's structure, and relaxing or resizing it with learned potentials"}, "values": {"filled_shells": {"La 5d": {"electrons_per_atom": 2.6, "centre_eV": -2.72, "lower_mark_eV": -5.2, "upper_mark_eV": -0.7}, "La 4f": {"electrons_per_atom": 0.2, "centre_eV": -1.8, "lower_mark_eV": -3.8, "upper_mark_eV": -0.3}, "Co 3d": {"electrons_per_atom": 7.8, "centre_eV": -2.52, "lower_mark_eV": -4.3, "upper_mark_eV": -0.8}}, "states_at_the_fermi_level_per_eV_per_atom": 1.0, "mean_states_per_eV_per_atom_in_ranges_from_the_fermi_level": {"−1.5 to 0 eV": 1.06, "−0.3 to 0 eV": 0.85, "0 to 0.3 eV": 0.87, "0 to 1.5 eV": 1.1}, "shares_at_the_fermi_level_percent": {"Co 3d": 79, "La 5d": 9, "La 4f": 2, "the rest": 10}, "states_at_the_fermi_level_per_eV_per_atom_of_its_element": {"La 5d": 0.42, "La 4f": 0.11, "Co 3d": 1.0}}, "ground_state": {"method": "r²SCAN", "program": "our DFT code", "energy_above_hull_meV_per_atom": 88, "magnetic_order": "ferromagnetic"}, "notes_on_the_results": {"notes": ["Within 1.5 eV of the Fermi level the density of states, per eV and atom and averaged over about 0.1 eV, is highest (1.55) at the lower end of that range. Within 1.5 eV of the Fermi level it is lowest (0.72) at −0.30 eV."]}, "run_times": {"this_property": ["Our DFT code, r²SCAN single point with density of states (24 atoms, 8×8×8 k-mesh, 15×15×15 k-mesh for the density of states, spin-polarised): 17 min on 16 vCPUs (Intel Xeon)."]}}